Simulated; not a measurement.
{"formula": "NiPt", "space_group": "P4/mmm", "property": "dilute substitutional solute", "of": {"solute": "Mg"}, "method": {"name": "r²SCAN supercell, relaxed in a fixed cell and corrected for its strain", "program": "dft", "known_error": "In pure non-magnetic metals, plain r²SCAN missed 22 measured heats of solution by 0.13 eV on average and up to 0.5, 32 changes of volume by 0.6 Å³ and up to 3.8, with transition metals' the worst, and 18 bindings with a vacancy by 0.07 eV and up to 0.2, and all three heats at saturation were 0.3 to 0.7 eV too high; no compound was checked; no magnet was checked in this functional."}, "notes": ["One atom of Mg took the place of one of Ni or Pt in a ferromagnetic supercell of 64 atoms that repeats every 10.5 Å, and the atoms were relaxed in the fixed cell. Each of two unlike sites was calculated.", "No site between the atoms was calculated. Each relaxation kept its starting symmetry, so a lower form with less would have been missed. Zero-point motion and the entropy of vibrations are left out.", "The values leave out spin–orbit coupling.", "The remaining notes are on the crystal's structure and ground state.", "r²SCAN can give a metal moments that are too large, or that the real one lacks, and can choose the wrong order."], "caution": "The crystal's structure or ground state is in some doubt; see the notes after the results.", "values": {"replaces": "Ni", "heat_of_solution_from_its_element_eV": -1.6, "chemical_potential_of_the_replaced_atom_for_that_heat_from_its_element_eV": -0.16, "heat_of_solution_at_saturation_eV": 0.37, "change_of_volume_Å3_per_solute_atom": 4.6}, "structure": {"cell": {"a": 2.71, "c": 3.572}, "sites": [["Ni", "1a", 0, 0, 0], ["Pt", "1d", 0.5, 0.5, 0.5]], "relaxed_in": "r²SCAN", "starting_structure": "a calculated one from the Materials Project"}, "ground_state": {"method": "r²SCAN", "program": "dft", "energy_above_hull_meV_per_atom": 0, "magnetic_order": "ferromagnetic"}, "notes_on_the_results": {"notes": ["Its heat of solution on Ni is −1.60 eV, counted from hcp Mg (space group P6_3/mmc), so dissolving it gives off heat. That is for the growth of the host that favours the solute most, with a chemical potential, counted from the element at 0 K, of −0.16 eV for Ni, in equilibrium with solid Ni₃Pt₅ from Alexandria. It would be −0.84 eV on Pt, in the growth that favours each. So those differences aren't site preferences. In a growth in which the host is poorest in Ni, the Mg prefers the site of Ni to that of Pt by 0.87 eV. In a growth in which the host is poorest in Pt, the Mg prefers the site of Ni to that of Pt by 0.64 eV. At saturation the heat on Ni is 0.37 eV, with chemical potentials, counted from the elements at 0 K, of −1.85 eV for Mg and −0.05 eV for Ni, in equilibrium with solid MgPt₃ from the Materials Project and solid Ni₃Pt from the Materials Project. The higher that is, the less dissolves.", "Relaxing moves the nearest atoms: 8 Pt by 0.04 Å outwards on average; 4 Ni by 0.01 Å outwards on average. By the cell's stress and the host's bulk modulus, each atom of Mg would swell the crystal by 4.6 Å³, or 35% of a mean atom's volume. For the fixed cell's strain, 0.01 eV has been taken off its energy there. The Mg has next to no moment. It changes the crystal's net moment by −1.31 μB.", "The remaining notes are on the crystal's structure and ground state.", "Learned potentials relaxed some other structures of this formula and put them higher, and DFT didn't calculate them, so one may still be lower."]}, "run_times": {"this_property": ["Choice of a supercell: 3 s on 16 vCPUs (Intel Xeon).", "r²SCAN single point, 3 runs (2 atoms, 6,144 k-points, spin-polarised): 10 to 19 s each on 4 vCPUs (AMD EPYC), summing to 46 s.", "r²SCAN single point, 3 runs (64 atoms, 192 k-points, spin-polarised): 4.6 to 6.3 min each on 16 vCPUs (AMD EPYC), summing to 17 min.", "r²SCAN relaxation in a fixed cell, 4 runs (64 atoms, 3×3×3 k-mesh, spin-polarised): from 97 s (5 steps) to 2.8 min (6 steps) on 16 vCPUs (AMD EPYC), summing to 8.6 min.", "Together these used 6.8 vCPU-hours.", "Its runs, timed or not, include those on the perfect crystal, but not any shared ones behind its elements' energies and its competing phases."]}}